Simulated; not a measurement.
{"formula": "LiGdOSe", "space_group": "P4/nmm", "property": "magnetocrystalline anisotropy and orbital moments", "method": {"name": "r²SCAN with spin–orbit coupling, in the projected form, by second variation, and then self-consistently", "program": "dft", "known_error": "On insulators of Gd and Eu in our tests, the results that passed our checks missed the measured anisotropy by up to 0.4 meV for each such atom. r²SCAN has no unique form for spins that can tilt. On 60 random magnets with small cells, in the DFT code but with older PAW data and coarser k-meshes, the spin–orbit part in its multicollinear form, which we trust less, differed from the projected form's by a median of 21%, and had the other sign for 6."}, "notes": ["In the calculated order, spins are opposed in all of the Gd–Gd pairs at 3.59 Å and in none at 3.94 Å. The real crystal's pattern can be another.", "A half-filled f shell has next to no orbital moment, so its own anisotropy is small. In our tests on gadolinium and on compounds of it and of europium, the results that passed our checks missed the measured anisotropy by up to 0.4 meV for each such atom in insulators, in r²SCAN, and by up to 1.8 in metals, in PBEsol.", "The anisotropy is for 0 K, and includes the dipolar energy. We haven't tested the orbital moments against measurements.", "The remaining notes are on the crystal's structure and ground state.", "The gap in r²SCAN is typically 20 to 30% too narrow, by our tests.", "r²SCAN can choose the wrong magnetic order, or give one to a crystal that really has none."], "caution": "Some of these results are doubtful; see the notes after them.", "values": {"anisotropy_constant_MJ_per_m3": -0.24, "anisotropy_energy_meV_per_magnetic_atom": -0.1, "easy_plane_at_right_angles_to": "c", "direction_is_clear_of_the_known_error": false, "orbital_moments_μB": {"spins along c": {"Gd": 0.018}, "spins along a": {"Gd": 0.015}}}, "structure": {"origin_choice": 2, "cell": {"a": 3.938, "c": 8.935}, "sites": [["Li", "2a", 0.75, 0.25, 0], ["Gd", "2c", 0.25, 0.25, 0.3728], ["O", "2b", 0.75, 0.25, 0.5], ["Se", "2c", 0.25, 0.25, 0.8223]], "relaxed_in": "r²SCAN", "starting_structure": "a calculated one, made by putting other elements into a structure from the Materials Project or the Crystallography Open Database and relaxing it with the learned potential PET-OMat"}, "ground_state": {"method": "r²SCAN", "program": "dft", "energy_above_hull_meV_per_atom": 9, "magnetic_order": "antiferromagnetic"}, "notes_on_the_results": {"notes": ["Spin–orbit coupling is added to the collinear state by second variation, and then self-consistently. In r²SCAN the spin moments within atomic spheres are Gd ±6.85 μB. Without spin–orbit coupling, and on a rough k-mesh, the gap is about 3.2 eV. With the coupling, the narrowest in the self-consistent runs is 3.03 eV.", "The spins come out lying in the plane at right angles to c. Along c they cost 0.102 meV per magnetic atom more, so K = −0.236 MJ/m³. K is less than semilocal functionals can miss by for half-filled f shells, so which direction is easier isn't settled.", "In meV per magnetic atom, the energy along a less that along c is made of +0.109 from spin–orbit coupling in second variation, −0.006 from making it self-consistent and −0.205 from the dipolar fields between the atoms (without a sample's shape). Half the change in each element's spin–orbit energy is Li +0.000, Gd +0.074, O +0.008, Se −0.008. That splits what two elements cause together equally between them, and would add up to the first part if second order were exact.", "Orbital moments are means over a site's atoms, projected on orthogonalised (Löwdin) atomic orbitals, in second variation, and positive where parallel to the atom's spin.", "The dipolar part is summed over the spin density of the run without spin–orbit coupling. It leaves out each atom's field on itself, taking an atom to be all the points that lie nearest to it. With touching spheres as the atoms, it would be −0.203 meV per magnetic atom, in place of −0.205.", "In its projected form, r²SCAN sees the spin density only along the direction that is being tested, so a tilt of the spins away from that direction has no exchange field.", "The finest k-mesh has 512 points, with a smearing of 0.05 eV. The directions are compared by their free energies at that smearing. The PAW data and the cutoff, of 594 eV, are the defaults of the DFT code."]}, "run_times": {"this_property": ["r²SCAN single point (8 atoms, 64 k-points, spin-polarised): 11 s on 8 vCPUs (Intel Xeon).", "NumPy and SciPy, dipolar sum over the spin density: 4 s on 8 vCPUs (Intel Xeon).", "r²SCAN single point with force-theorem magnetic anisotropy, continued from the converged state, 2 runs (8 atoms, 64 k-points, spin-polarised): 32 s and 86 s (512-point k-mesh for the non-self-consistent bands) on 8 vCPUs (Intel Xeon).", "r²SCAN+SOC single point, 2 runs (8 atoms, 512 k-points, non-collinear): 78 s to 3.1 min each on 8 vCPUs (Intel Xeon).", "Together these used 53 vCPU-minutes."]}}